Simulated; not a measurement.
{"material": "amorphous Si₈₁Zr₁₉ oxide", "family": "silicate glasses and oxynitrides", "design": {"base": "Si", "second": "Zr", "second_percent": 19, "third": null, "third_percent": 0, "fourth": null, "fourth_percent": 0, "nitrogen": 0}, "nominal_atomic_percent": {"O": 66.67, "Si": 27.0, "Zr": 6.33}, "method": "One cell of this glass, which learned potentials quenched from the melt and DFT then relaxed. One cell's values scatter about the glass's. Springs kept the hot anions from pairing. So fast a quench leaves more disorder than a real glass has, and the composition may really crystallise or unmix. VASP then calculated the cells in r²SCAN+rVV10 at one k-point, without spin. A learned potential proposes how the ions follow a strain or a field, and directions in which it slides are pinned. That can leave one cell's modulus a fifth too high. The moduli are Voigt's averages, an upper bound. Neighbours are counted within 1.32 times the cation's usual distance to its three nearest anions, and their means are over the cations. The mean bond length averages each kind of bond's median. The formation energy is from the elements' crystals and molecules, with no correction. The electrons' responses are plain r²SCAN's. The spectrum is of independent electrons on a finer mesh, with the empty bands raised by HSE06's shift. Tauc's line is fitted where α is 30,000 to 200,000 per cm, and no gap is given where it ends well below the cells' lowest transitions. The index is at 633 nm, from ε∞ in a finite field, with that spectrum's dispersion.", "check_against_measurements": {"summary": "Against measurements on dense films and bulk glasses of oxides and oxynitrides, this method's mean error, and its root-mean-square error in a change, were: density 1% low and 5% (45 cases); Young's modulus 18% low and 21% (29 cases); index 1% high and 3% (34 cases); dielectric constant κ 3% low and 37% (76 cases); Tauc gap 13% low and 23% (31 cases, and 1 with no value). Over amorphous materials of all sorts, they were 1% high and 2% for 50 bond lengths, and 1% high and 13% for 53 coordination numbers. No formation energy or thermal conductivity was compared.", "properties": {"density": {"bar": "met", "least_change_taken_as_resolved": "12%"}, "Young's modulus": {"bar": "missed, with an error in a change of 21% (23% among films), against a bar of 11% and 64% for predicting no change", "least_change_taken_as_resolved": "26%"}, "refractive index": {"bar": "missed, with an error in a change of 4.1% among films, against a bar of 3.5% and 19% for predicting no change", "least_change_taken_as_resolved": "7%"}, "dielectric constant κ": {"bar": "missed, with an error in a change of 37% (45% among films), against a bar of 15% and 90% for predicting no change", "least_change_taken_as_resolved": "57%"}, "Tauc gap": {"bar": "missed, with an error in a change of 23%, against a bar of 9% and 39% for predicting no change", "least_change_taken_as_resolved": "26%"}, "mean bond length": {"bar": "missed, with an error in a change of 2.7% among films, against a bar of 2% and 22% for predicting no change", "least_change_taken_as_resolved": "4%"}, "mean coordination number": {"bar": "missed, with an error in a change of 13% (15% among films), against a bar of 10% and 69% for predicting no change", "least_change_taken_as_resolved": "17%"}}}, "atoms_in_the_cell": {"O": 66, "Si": 27, "Zr": 6}, "density_g_per_cm3": 2.73, "youngs_modulus_gpa": 61.906, "mean_coordination": 4.273, "mean_bond_length_angstrom": 1.726, "formation_energy_ev_per_atom": -3.076, "bulk_modulus_gpa": 43.156, "shear_modulus_gpa": 24.548, "failures": [], "structure_from_the_learned_potential": {"cubic_cell_side_angstrom": 11.276, "positions_angstrom": {"O": [[7.417, 10.803, 6.503], [9.915, 3.074, 1.241], [5.031, 6.203, 6.502], [1.438, 7.369, 0.928], [4.798, 2.844, 8.407], [8.824, 4.335, 3.3], [11.017, 0.339, 3.643], [7.826, 1.156, 0.012], [9.53, 5.481, 6.315], [9.601, 7.906, 1.393], [7.531, 6.861, 7.427], [7.201, 10.877, 9.167], [3.053, 9.455, 8.418], [0.316, 1.71, 8.305], [10.507, 2.756, 3.944], [8.293, 1.717, 2.661], [3.028, 6.697, 4.453], [6.68, 4.419, 7.582], [2.646, 7.252, 6.961], [3.968, 10.835, 2.688], [10.081, 3.116, 9.932], [5.499, 2.708, 5.901], [5.514, 6.425, 9.007], [7.01, 1.747, 7.775], [5.382, 4.8, 10.997], [3.568, 4.028, 4.727], [1.567, 10.332, 2.278], [10.471, 10.383, 1.293], [7.857, 6.668, 4.04], [5.812, 11.273, 4.5], [3.725, 5.14, 2.28], [4.735, 2.119, 3.439], [10.523, 5.349, 0.123], [10.49, 6.621, 3.613], [3.384, 4.868, 9.241], [2.346, 3.241, 7.432], [0.498, 8.965, 7.81], [5.367, 6.785, 3.714], [0.662, 4.858, 2.709], [2.738, 2.228, 9.777], [0.724, 1.736, 5.801], [9.955, 7.085, 8.437], [8.029, 9.883, 4.033], [3.124, 9.457, 0.382], [1.344, 7.348, 9.283], [6.106, 8.826, 5.472], [2.076, 3.223, 0.759], [0.934, 4.862, 5.513], [9.403, 8.087, 6.039], [9.669, 0.473, 9.626], [6.181, 4.373, 4.045], [6.146, 0.507, 1.887], [3.746, 6.956, 10.874], [3.565, 9.72, 5.953], [6.493, 3.029, 1.26], [8.073, 4.458, 11.065], [1.766, 2.04, 3.448], [8.424, 9.848, 11.128], [3.677, 7.779, 2.125], [2.567, 0.585, 7.294], [5.05, 11.123, 7.696], [10.655, 8.765, 10.384], [0.546, 1.34, 10.877], [6.747, 5.63, 1.793], [2.897, 0.735, 0.633], [10.929, 9.075, 3.565]], "Si": [[2.035, 1.872, 11.188], [1.987, 8.271, 8.064], [5.146, 0.546, 3.152], [4.494, 5.783, 10.079], [0.026, 10.335, 2.693], [2.948, 7.871, 0.674], [3.334, 3.312, 8.791], [9.642, 4.023, 11.205], [6.042, 2.958, 7.394], [9.782, 9.189, 0.425], [10.76, 1.659, 9.693], [7.218, 1.595, 1.43], [9.345, 2.934, 2.745], [6.216, 5.977, 7.615], [1.478, 1.766, 7.21], [3.902, 6.505, 3.055], [9.112, 6.869, 7.048], [2.904, 10.645, 1.482], [0.438, 1.645, 4.22], [6.882, 10.202, 5.092], [11.113, 8.036, 9.031], [8.281, 11.23, 10.305], [5.04, 3.329, 4.495], [6.701, 5.795, 3.409], [6.649, 0.155, 7.768], [3.57, 10.576, 7.326], [6.687, 4.503, 0.634]], "Zr": [[4.403, 7.94, 5.569], [2.259, 3.783, 2.615], [10.343, 4.971, 4.591], [2.64, 5.292, 6.054], [11.114, 6.487, 1.623], [9.184, 8.242, 4.098]]}}, "structure_relaxed_by_dft": {"cubic_cell_side_angstrom": 11.283, "positions_angstrom": {"O": [[7.421, 10.809, 6.51], [9.919, 3.081, 1.236], [5.026, 6.212, 6.499], [1.432, 7.387, 0.92], [4.798, 2.861, 8.408], [8.833, 4.33, 3.31], [11.04, 0.329, 3.65], [7.832, 1.156, 0.013], [9.542, 5.481, 6.335], [9.6, 7.915, 1.41], [7.533, 6.872, 7.429], [7.206, 10.889, 9.176], [3.066, 9.458, 8.418], [0.319, 1.719, 8.311], [10.529, 2.75, 3.93], [8.302, 1.714, 2.658], [3.023, 6.678, 4.449], [6.683, 4.43, 7.575], [2.646, 7.262, 6.955], [3.97, 10.842, 2.69], [10.09, 3.124, 9.937], [5.507, 2.704, 5.906], [5.51, 6.433, 9.005], [7.02, 1.755, 7.782], [5.389, 4.808, 11.0], [3.566, 4.026, 4.733], [1.572, 10.333, 2.269], [10.477, 10.388, 1.302], [7.863, 6.665, 4.048], [5.819, 11.272, 4.504], [3.742, 5.132, 2.279], [4.741, 2.117, 3.447], [10.524, 5.367, 0.129], [10.494, 6.612, 3.631], [3.382, 4.878, 9.255], [2.35, 3.248, 7.435], [0.501, 8.985, 7.821], [5.367, 6.793, 3.711], [0.661, 4.864, 2.704], [2.742, 2.241, 9.791], [0.732, 1.739, 5.801], [9.96, 7.107, 8.442], [8.036, 9.882, 4.042], [3.132, 9.467, 0.378], [1.349, 7.35, 9.281], [6.103, 8.823, 5.492], [2.07, 3.232, 0.773], [0.936, 4.837, 5.515], [9.401, 8.095, 6.031], [9.678, 0.476, 9.635], [6.174, 4.381, 4.052], [6.148, 0.507, 1.894], [3.746, 6.962, 10.885], [3.562, 9.741, 5.95], [6.497, 3.031, 1.263], [8.078, 4.461, 11.073], [1.78, 2.036, 3.445], [8.438, 9.857, 11.134], [3.665, 7.778, 2.13], [2.57, 0.59, 7.307], [5.055, 11.141, 7.7], [10.671, 8.768, 10.403], [0.547, 1.349, 10.886], [6.756, 5.63, 1.797], [2.902, 0.743, 0.636], [10.953, 9.06, 3.558]], "Si": [[2.038, 1.882, 11.202], [1.989, 8.281, 8.064], [5.148, 0.543, 3.16], [4.498, 5.793, 10.085], [0.036, 10.332, 2.697], [2.949, 7.882, 0.672], [3.333, 3.322, 8.798], [9.649, 4.034, 11.209], [6.048, 2.964, 7.399], [9.79, 9.193, 0.432], [10.769, 1.666, 9.698], [7.22, 1.594, 1.431], [9.357, 2.931, 2.743], [6.216, 5.988, 7.611], [1.481, 1.773, 7.214], [3.902, 6.502, 3.052], [9.117, 6.88, 7.051], [2.911, 10.655, 1.478], [0.449, 1.641, 4.221], [6.884, 10.197, 5.104], [11.125, 8.047, 9.04], [8.289, 11.24, 10.311], [5.039, 3.329, 4.504], [6.7, 5.798, 3.414], [6.655, 0.161, 7.775], [3.576, 10.592, 7.33], [6.689, 4.507, 0.635]], "Zr": [[4.387, 7.953, 5.566], [2.263, 3.79, 2.628], [10.344, 4.96, 4.607], [2.638, 5.29, 6.066], [11.126, 6.494, 1.638], [9.191, 8.241, 4.085]]}}, "run_times": ["melt and quench on the learned potential PET-MAD-S 1.6, 6 runs (99 to 102 atoms): 9,309 to 10,165 s each on 4 vCPUs (AMD EPYC).", "r²SCAN+rVV10 relaxation in VASP, 6 runs (99 to 102 atoms): 240 to 443 s each on 16 vCPUs (AMD EPYC, Intel Xeon).", "r²SCAN response to a field in VASP, 4 runs (99 to 102 atoms): 1,041 to 1,680 s each on 16 vCPUs (AMD EPYC, Intel Xeon).", "r²SCAN response to a field in VASP (again, by damped steps, as the Born charges had missed their sum rule), 4 runs (99 to 102 atoms): 1,041 to 1,301 s each on 16 vCPUs (Intel Xeon).", "r²SCAN+rVV10 force constants in VASP, 4 runs (99 to 102 atoms): 259 to 589 s each on 16 vCPUs (AMD EPYC, Intel Xeon).", "r²SCAN+rVV10 elastic constants in VASP, 6 runs (99 to 102 atoms): 603 to 950 s each on 16 vCPUs (Intel Xeon).", "HSE06 levels in VASP, 4 runs (99 to 102 atoms): 132 to 212 s each on 16 vCPUs (AMD EPYC, Intel Xeon).", "r²SCAN optical spectrum in VASP, 4 runs (99 to 102 atoms): 430 to 638 s each on 16 vCPUs (Intel Xeon)."]}